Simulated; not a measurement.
{"formula": "Sc2GaBi", "space_group": "Cmcm", "property": "relaxed structure and formation energy", "method": {"name": "r²SCAN", "program": "dft", "known_error": "On compounds other than oxides and halides in our tests, it missed measured formation enthalpies by 0.06 eV per atom and volumes by 1.6% on average. Its competing phases and elements may have used any of our builds. Put on one zero, their energies agreed within 0.13 meV per atom in nine of ten, but about one magnetic run in fifty ended in another state."}, "notes": ["A learned potential took the relaxation's first steps, and DFT finished it. No distortion of lower symmetry was looked for, except any that an order of spins or orbitals brings, so the crystal may be unstable against one.", "The hull is built from a list of measured and predicted phases of these elements, in the same method. Most of those were relaxed by a learned potential and then loosely by DFT, which in a few left the potential's cell as it was.", "In our tests the cohesive energies of 22 transition metals missed by 0.4 eV per atom on average, and a compound carries its elements' errors in proportion.", "Without spin–orbit coupling, which lowers free atoms of Tl, Pb, Bi and Po, the cohesive energy is too high.", "The states at the Fermi level are averaged over about 0.1 eV.", "A label such as Sc1 counts that element's sites, in the structure's order.", "The formation energy is relative to hcp Sc (ferromagnetic in r²SCAN, unlike the real metal; the moments lower that metal by about 40 meV per Sc atom), α-Ga and rhombohedral Bi.", "Our list of phases has no other structure of this formula, so none was compared."], "structure": {"cell": {"a": 4.213, "b": 22.079, "c": 4.059}, "sites": [["Sc", "4c", 0, 0.0569, 0.25], ["Sc", "4c", 0, 0.3286, 0.25], ["Ga", "4c", 0, 0.4626, 0.25], ["Bi", "4c", 0, 0.1893, 0.25]], "relaxed_in": "r²SCAN", "before_relaxation": {"source": "a calculated one from the Alexandria database", "space_group": "Cmcm", "cell": {"a": 4.222, "b": 22.171, "c": 4.064}, "sites": [["Sc", "4c", 0, 0.0579, 0.25], ["Sc", "4c", 0, 0.3308, 0.25], ["Ga", "4c", 0, 0.4624, 0.25], ["Bi", "4c", 0, 0.1914, 0.25]]}}, "values": {"formation_energy_eV_per_atom": -0.711, "energy_above_hull_meV_per_atom": 56, "cohesive_energy_eV_per_atom": 4.01, "band_gap_eV": 0.0, "states_at_fermi_level_per_eV_per_atom": 0.45, "unenhanced_sommerfeld_coefficient_mJ_per_K2_per_mol_of_atoms": 1.06, "density_g_per_cm3": 6.48, "volume_Å3_per_atom": 23.6, "magnetic_order": "none", "formation_energy_with_spin_orbit_eV_per_atom": -0.702, "band_gap_with_spin_orbit_eV": 0.0, "states_at_fermi_level_with_spin_orbit_per_eV_per_atom": 0.44, "dimensions_of_bonding": 3, "is_polar": false, "nearest_neighbours_Å": {"Ga–Ga": 2.62, "Sc–Bi": 2.92}, "neighbours": {"Sc1": "1 Bi at 2.92 Å, 6 Ga at 2.96 Å and 2 Sc at 3.23 Å", "Sc2": "5 Bi (4 at 2.95 and 1 at 3.08 Å) and 1 Ga at 2.96 Å", "Ga": "2 Ga at 2.62 Å (102° apart) and 7 Sc at 2.96 Å", "Bi": "6 Sc (1 at 2.92, 4 at 2.95 and 1 at 3.08 Å) [octahedron, angles 82 to 98°]"}, "shortest_distances_of_other_pairs_Å": {"Bi–Bi": 3.97}, "lowest_mixture_of_other_formulas": [{"formula": "ScBi", "space_group": "P6_3/mmc", "share_of_atoms": 0.5, "formation_energy_eV_per_atom": -0.85, "structure_is_from": "our own calculations"}, {"formula": "ScGa", "space_group": "Cmcm", "share_of_atoms": 0.5, "formation_energy_eV_per_atom": -0.683, "structure_is_from": "the Materials Project"}], "energy_above_that_mixture_meV_per_atom": 56}, "notes_on_the_results": {"notes": ["The values with spin–orbit coupling rest on a further run, with no atom moved. All the others leave it out. The coupling's change in the states at the Fermi level is only rough, above all near a band's edge, since its tetrahedra aren't corrected for the bands' curvature.", "No lower state came from starting with parallel or opposed spins."]}, "run_times": {"relaxation_and_ground_state": ["The learned potential PET-MAD, first guess at the structure, which DFT may not use (8 atoms): 13 s on 4 vCPUs (AMD EPYC).", "r²SCAN single point, 10 runs (8 atoms): from 9 s (200 k-points, light settings) to 26 s (243 k-points, spin-polarised, light settings) on 4 vCPUs (AMD EPYC), summing to 2.9 min.", "r²SCAN single point, 4 runs (16 atoms, spin-polarised, light settings): from 16 s (100 k-points) to 21 s (135 k-points) on 16 vCPUs (AMD EPYC), summing to 73 s.", "r²SCAN relaxation (8 atoms, 243 k-points, 5 steps): 10 s on 16 vCPUs (AMD EPYC).", "r²SCAN single point with band energies (8 atoms, 240 k-points, bands at 194 k-points): 10 s on 16 vCPUs (AMD EPYC).", "r²SCAN single point with density of states (8 atoms, 100 k-points, 800-point k-mesh for the density of states): 25 s on 4 vCPUs (AMD EPYC).", "r²SCAN+SOC single point with density of states (8 atoms, 100 k-points, 800-point k-mesh for the density of states): 20 s on 16 vCPUs (AMD EPYC).", "Together these used 44 vCPU-minutes."]}}